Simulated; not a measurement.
{"series": "Guests put into the same voids of amorphous TaB₂, in which only the guest changes", "guest": "P", "host": "amorphous TaB₂", "what": "One extra P atom, put in turn into each cell's roomiest void and the roomiest that lies 4.5 Å or more from that, and the lowest way that was found out of the place in which it comes to rest. That can be the site of a host atom, which it has pushed away. These are single hops, often uphill or with neighbours moving too, and not a path across the film.", "method": "Plane-wave PAW DFT in our DFT code, in neutral cells at the host's own lattice, with a Gaussian smearing of 0.1 eV and no vibrational terms. r²SCAN relaxed the atoms to about 0.025 eV/Å, and ran climbing-image elastic bands to 0.06, at the one k-point (¼, ¼, ¼) and without the program's default test that a top has only one unstable direction. Its energies are single points with a search for lower electronic states, on a shifted 2×2×2 mesh, with a smooth cutoff centred on 510 eV, and are extrapolated to no smearing. PBEsol and RPBE have the same structures, scaled to the host's volume in that functional, with no relaxation or search of their own, so a very low barrier can come out negative. They start from r²SCAN's state, or for a foreign guest from V to Ni afresh, with a moment on it.", "search": "The learned potential PET-MAD-S 1.6 let the guest fall, up to six times, to any lower state that it found within 2 Å or behind a barrier under 0.3 eV. It then pulled it in up to 16 directions until it rested in a well 2 Å or more away, and relaxed up to six of those paths. r²SCAN ran up to four of the lowest. From r²SCAN's start, another learned potential then made bands to up to 32 points around the guest, and r²SCAN ran up to three of the lowest. Where r²SCAN met a lower start, both searches proposed again from there, for up to six rounds in all. r²SCAN's lowest band from the last start that moves the guest 1.8 Å or more is given, with any that ends in a well preferred. In 1 of the voids a like guest's result pointed to a much lower path or site, so its path, or its whole structure with this guest in its place, was tried too, with more rounds from any lower start. ", "definitions": "The solution energy is the cell's with the guest, less the host's and that of an atom of the guest's element. Where the host relaxed to a lower state once the guest was taken out, that state is the reference (host_settled_by_eV). The barrier is the path's top over its start, and the top over the element is the sum of those two. Any settling of the glass along the path counts in its top and end. An element's reference is its crystal, relaxed in each functional: black P, which swells by over 30% in RPBE. A rate is (kT/h) exp(−barrier/kT), with that prefactor assumed, for a guest that is already at the start. It ignores the hop back, and so is no rate of diffusion. Neighbours lie within 0.45 Å of the sum of the two covalent radii. Charges and volumes are Bader's, and are null where the program warned of unstable basins at or beside the guest, and for Be, whose charges proved erratic. Moments are Hirshfeld's, and in a host that is otherwise no magnet a small one on the cell alone may be an artefact. atoms_near lists those within 3.6 Å of the guest, by their x, y and z from it in Å. band is at the one k-point, and gives each image's distance of the guest from its start in Å, and its energy in eV. Of the other bands, an unfinished one was usually stopped as too high, so its top is no saddle, and one to no well ends under 0.05 eV below its top. band's_warnings are the program's own codes. estimated_change_at_a_relaxed_volume_eV comes from the pressures and the bulk modulus, and isn't included in any value.", "lab_check": "This missed its check. It rests on three loose measurements of Cu's activation energy, with a mark of 25% on average. The last probably includes the energy of solution, and our mean top over the element is 58% under it. We found no value that we could use for amorphous Ta–N, Ta–Si–N, Ti–Si–N, W–N or a carbide. In 32 scored cases in metallic glasses the same barrier was on average 53% off, and too low in all. So these single hops' barriers and rates shouldn't be taken for those of long-range diffusion. No solution energy was checked.", "known_errors": "Sites differ, so in nitrides and carbides a case's mean solution energy has a standard error of about 0.24 eV (34% of its typical size), and its mean barrier one of 0.23 eV (18%). In other hosts those are 0.16 eV (26%) and 0.18 eV (16%). A missed path leaves a barrier too high, and a missed site leaves a solution energy too high and usually its barrier too low. A settling of the glass that no run exposed counts as binding, and leaves a solution energy too low. The later rounds of the search lowered the first round's top by over 0.1 eV in 161 of 791 voids. In 5% of hops the motion across the top is chiefly the host's, so the barrier of the guest's own step may differ. In 15 cases, a search twice as hard from another seed moved 90 solution energies by a mean of 0.24 eV (31% of their mean size): 22 down and 14 up by over 0.1 eV, and at worst by 2.0. It moved 88 barriers by a mean of 0.29 eV (22% of their mean size): 22 down and 24 up by over 0.1 eV, and at worst by 2.5. It moved those 15 cases' mean barriers by a mean of 0.16 eV (12% of their mean size). Going from the one k-point to the mesh moved 1309 barriers of voids and vacancies by a mean of 0.05 eV (5% of their mean size), and a 3×3×3 mesh then moved 16 voids' barriers by a mean of 0.02 eV (1% of their mean size). VASP's r²SCAN, on the same structures, differed from 23 barriers by a mean of 0.005 eV (0.5% of their mean size). The test of a top's order left 13 voids' barriers unchanged, 12 of them in metallic glasses. Three more, in trial cells of nitrides, gave no comparison, as the repeat found a lower start. No larger cell was tried.", "the_host": {"cells": "3 periodic cells with no surface, chosen from four or five for a low energy and no strong Bragg peak, though so small a cell can be partly ordered or demixed. Learned potentials quenched them from the melt (NEP89, under 1 GPa, at about 40 K/ps). The learned PET-MAD-S 1.6 annealed each briefly and kept whichever of 520 or more local disturbances, swaps of unlike atoms among them, lowered it, and r²SCAN relaxed it to about zero stress. Such a glass can still settle further, and a deposited film can be more porous, less pure or crystalline.", "atoms_in_a_cell": {"B": 80, "Ta": 40}, "in_r²SCAN_without_spin": {"density_g_cm3": 11.28, "one_cell's_rough_bulk_modulus_GPa": 250, "states_at_the_Fermi_level_per_eV_and_atom": 0.24, "mean_Bader_charges_e": {"B": -0.72, "Ta": 1.44}}}, "over_the_voids": {"solution_energy_eV": {"count": 6, "mean": {"PBEsol": 0.5, "RPBE": 0.92}, "r²SCAN's_range": [-0.26], "r²SCAN's_standard_error": 0.3, "methods'_agreement_beyond_0.05_eV": {"on_each_member's_sign": {"agree": 6, "disagree": 0}, "on_each_pair's_order": {"agree": 14, "disagree": 0, "too_close_to_tell": 1}}}, "barrier_eV": {"count": 6, "mean": {"r²SCAN": 1.87, "PBEsol": 2.04, "RPBE": 1.81}, "r²SCAN's_range": [2.66], "r²SCAN's_standard_error": 0.28, "methods'_agreement_beyond_0.05_eV": {"on_each_member's_sign": {"agree": 6, "disagree": 0}, "on_each_pair's_order": {"agree": 15, "disagree": 0}}}, "top_over_the_element_eV": {"count": 6, "mean": {"r²SCAN": 2.9, "PBEsol": 2.53, "RPBE": 2.73}, "r²SCAN's_range": [1.88, 3.82], "r²SCAN's_standard_error": 0.32, "methods'_agreement_beyond_0.05_eV": {"on_each_member's_sign": {"agree": 6, "disagree": 0}, "on_each_pair's_order": {"agree": 14, "disagree": 0, "too_close_to_tell": 1}}}}, "voids": [{"cell": 1, "barrier_eV": {"PBEsol": 0.93, "RPBE": 0.87}, "end_over_start_eV": {"PBEsol": -0.15, "RPBE": 0.02}, "log10_of_the_hop's_rate_per_s": {"100 °C": {"r²SCAN": 0.8, "PBEsol": 0.3, "RPBE": 1.1, "spread": 0.8}, "400 °C": {"r²SCAN": 6.4, "PBEsol": 6.2, "RPBE": 6.6, "spread": 0.4}}, "in_r²SCAN": {"start's_distance_from_the_void_Å": 2.7, "at_the_start": {"neighbours": {"B": {"count": 2, "shortest_Å": 1.92, "mean_Å": 1.95}, "Ta": {"count": 4, "shortest_Å": 2.37, "mean_Å": 2.45}}, "charge_e": -0.87, "volume_Å³": 14.3, "moment_μB": 0.0}, "host_atoms_displaced_over_1_Å_at_the_start": {"B": 1, "Ta": 1}, "rise_in_the_cell's_pressure_on_insertion_GPa": 3.02, "estimated_change_at_a_relaxed_volume_eV": {"solution_energy": -0.12, "barrier": -0.01}, "at_the_top": {"neighbours": {"B": {"count": 2, "shortest_Å": 1.83, "mean_Å": 1.91}, "Ta": {"count": 4, "shortest_Å": 2.34, "mean_Å": 2.42}}, "charge_e": -1.24, "volume_Å³": 15.3, "moment_μB": 0.0}, "moving_most_across_the_top": "the guest", "at_the_end": {"neighbours": {"B": {"count": 4, "shortest_Å": 1.98, "mean_Å": 2.09}, "Ta": {"count": 4, "shortest_Å": 2.43, "mean_Å": 2.59}}, "charge_e": -0.67, "volume_Å³": 13.6, "moment_μB": 0.0}, "jump_Å": 2.25, "neighbours_left_behind": 3, "other_atoms_that_moved_over_1_Å": ["Ta 1.2", "B 1.1"], "band": [[0.0, 0.0], [0.1, 0.22], [0.2, 0.83], [0.6, 0.86], [1.1, 0.64], [1.5, 0.46], [1.9, 0.45], [2.2, -0.04]], "other_bands'_tops_eV": ["0.86", "0.94", "1.65 (unfinished)"], "moved_with_spin": false, "rise_in_the_cell's_pressure_from_start_to_top_GPa": 0.15}}, {"cell": 1, "took_the_site_of_a_host_atom": "B", "solution_energy_eV": {"r²SCAN": 0.9, "PBEsol": 0.17, "RPBE": 0.76}, "barrier_eV": {"r²SCAN": 1.83, "PBEsol": 2.05, "RPBE": 1.86}, "top_over_the_element_eV": {"r²SCAN": 2.73, "PBEsol": 2.23, "RPBE": 2.62}, "end_over_start_eV": {"r²SCAN": 1.32, "PBEsol": 1.64, "RPBE": 1.45}, "log10_of_the_hop's_rate_per_s": {"100 °C": {"r²SCAN": -11.9, "PBEsol": -14.8, "RPBE": -12.2, "spread": 2.9}, "400 °C": {"r²SCAN": -0.6, "PBEsol": -2.2, "RPBE": -0.8, "spread": 1.6}}, "in_r²SCAN": {"start's_distance_from_the_void_Å": 2.1, "at_the_start": {"neighbours": {"B": {"count": 2, "shortest_Å": 1.92, "mean_Å": 1.98}, "Ta": {"count": 5, "shortest_Å": 2.48, "mean_Å": 2.61}}, "charge_e": -0.96, "volume_Å³": 14.9, "moment_μB": 0.0}, "host_atoms_displaced_over_1_Å_at_the_start": {"B": 3}, "rise_in_the_cell's_pressure_on_insertion_GPa": 1.32, "estimated_change_at_a_relaxed_volume_eV": {"solution_energy": -0.02, "barrier": -0.07}, "at_the_top": {"neighbours": {"B": {"count": 4, "shortest_Å": 1.91, "mean_Å": 2.06}, "Ta": {"count": 3, "shortest_Å": 2.33, "mean_Å": 2.62}}, "charge_e": -0.59, "volume_Å³": 13.7, "moment_μB": 0.0}, "moving_most_across_the_top": "the guest", "at_the_end": {"neighbours": {"B": {"count": 3, "shortest_Å": 1.87, "mean_Å": 1.96}, "Ta": {"count": 4, "shortest_Å": 2.31, "mean_Å": 2.54}}, "charge_e": -0.78, "volume_Å³": 14.7, "moment_μB": 0.0}, "jump_Å": 2.47, "neighbours_left_behind": 5, "other_atoms_that_moved_over_1_Å": ["B 1.7", "B 1.5"], "band": [[0.0, 0.0], [0.0, 0.24], [0.1, 0.32], [0.5, 0.94], [0.9, 1.34], [0.9, 1.35], [1.4, 1.15], [1.6, 1.28], [1.9, 1.91], [2.2, 1.64], [2.5, 1.48]], "other_bands'_tops_eV": ["2.45 (unfinished)", "2.79 (unfinished)", "3.07 (unfinished)"], "proposed_paths_that_gave_no_band": 1, "moved_with_spin": false, "rise_in_the_cell's_pressure_from_start_to_top_GPa": 1.3}}, {"cell": 2, "took_the_site_of_a_host_atom": "B", "solution_energy_eV": {"r²SCAN": 1.4, "RPBE": 1.33}, "barrier_eV": {"r²SCAN": 2.42, "PBEsol": 2.64, "RPBE": 2.26}, "top_over_the_element_eV": {"r²SCAN": 3.82, "PBEsol": 3.66, "RPBE": 3.59}, "end_over_start_eV": {"r²SCAN": 1.9, "RPBE": 1.77}, "log10_of_the_hop's_rate_per_s": {"100 °C": {"r²SCAN": -19.8, "PBEsol": -22.7, "RPBE": -17.6, "spread": 5.1}, "400 °C": {"r²SCAN": -5.0, "PBEsol": -6.6, "RPBE": -3.8, "spread": 2.8}}, "in_r²SCAN": {"start's_distance_from_the_void_Å": 2.1, "at_the_start": {"neighbours": {"B": {"count": 2, "mean_Å": 2.14}, "Ta": {"count": 6, "shortest_Å": 2.47, "mean_Å": 2.56}}, "charge_e": -0.93, "volume_Å³": 14.7, "moment_μB": 0.0}, "host_atoms_displaced_over_1_Å_at_the_start": {"B": 2}, "rise_in_the_cell's_pressure_on_insertion_GPa": 2.4, "estimated_change_at_a_relaxed_volume_eV": {"solution_energy": -0.09, "barrier": -0.18}, "at_the_top": {"neighbours": {"B": {"count": 2, "shortest_Å": 1.79, "mean_Å": 1.84}, "Ta": {"count": 4, "shortest_Å": 2.3, "mean_Å": 2.57}}, "charge_e": -0.99, "volume_Å³": 14.8, "moment_μB": 0.0}, "moving_most_across_the_top": "B, 1.9 Å from the guest", "at_the_end": {"neighbours": {"B": {"count": 3, "shortest_Å": 1.95, "mean_Å": 1.98}, "Ta": {"count": 5, "shortest_Å": 2.32, "mean_Å": 2.5}}, "charge_e": -0.88, "volume_Å³": 13.2, "moment_μB": 0.0}, "jump_Å": 3.19, "neighbours_left_behind": 6, "other_atoms_that_moved_over_1_Å": ["B 1.8", "Ta 1.1"], "band": [[0.0, 0.0], [0.5, 0.26], [0.9, 1.09], [1.3, 1.02], [1.4, 1.01], [1.7, 1.02], [2.2, 1.29], [2.6], [2.8, 1.94], [3.1, 2.03], [3.2, 1.86]], "other_bands'_tops_eV": ["2.39", "3.13", "2.46 (unfinished)", "3.32 (unfinished)", "3.49 (unfinished)"], "moved_with_spin": false, "rise_in_the_cell's_pressure_from_start_to_top_GPa": 1.79}}, {"cell": 2, "took_the_site_of_a_host_atom": "B", "solution_energy_eV": {"r²SCAN": -0.26, "PBEsol": -0.8, "RPBE": -0.32}, "barrier_eV": {"r²SCAN": 2.14, "PBEsol": 2.31, "RPBE": 2.04}, "top_over_the_element_eV": {"r²SCAN": 1.88, "PBEsol": 1.51, "RPBE": 1.72}, "end_over_start_eV": {"r²SCAN": 1.53, "PBEsol": 1.67, "RPBE": 1.37}, "log10_of_the_hop's_rate_per_s": {"100 °C": {"r²SCAN": -16.0, "PBEsol": -18.3, "RPBE": -14.7, "spread": 3.6}, "400 °C": {"r²SCAN": -2.9, "PBEsol": -4.2, "RPBE": -2.1, "spread": 2.1}}, "host_settled_by_eV": {"r²SCAN": 0.05}, "in_r²SCAN": {"start's_distance_from_the_void_Å": 1.9, "at_the_start": {"neighbours": {"B": {"count": 1, "shortest_Å": 1.97, "mean_Å": 1.97}, "Ta": {"count": 7, "shortest_Å": 2.47, "mean_Å": 2.71}}, "charge_e": -0.81, "volume_Å³": 14.5, "moment_μB": 0.0}, "host_atoms_displaced_over_1_Å_at_the_start": {"B": 10}, "rise_in_the_cell's_pressure_on_insertion_GPa": 1.42, "estimated_change_at_a_relaxed_volume_eV": {"solution_energy": -0.08, "barrier": -0.15}, "at_the_top": {"neighbours": {"B": {"count": 1, "shortest_Å": 1.77, "mean_Å": 1.77}, "Ta": {"count": 5, "shortest_Å": 2.37, "mean_Å": 2.48}}, "charge_e": -1.24, "volume_Å³": 15.0, "moment_μB": 0.0, "atoms_near": "B -1.04 1.13 0.89; B 2.26 0.67 0.13; Ta 0.29 -2.18 -0.86; B 2.15 -1.01 -0.34; Ta 1.21 0.63 -1.98; Ta 1.14 -1.35 1.82; Ta -1.83 -0.19 -1.76; Ta 0.85 2.34 0.54; B 0.24 0.63 2.52; B -0.87 -2.18 1.79; B -1.28 2.62 1.36; B 3.14 -0.48 1.00; B 2.31 -1.62 -1.94; B -1.09 1.62 2.83; Ta -3.13 1.09 1.07; B -3.35 -1.06 0.07; B -2.49 -2.30 -0.98; B 2.81 2.02 -0.79; B -1.57 1.90 -2.59"}, "moving_most_across_the_top": "B, 1.8 Å from the guest", "at_the_end": {"neighbours": {"B": {"count": 1, "shortest_Å": 1.96, "mean_Å": 1.96}, "Ta": {"count": 5, "shortest_Å": 2.32, "mean_Å": 2.51}}, "charge_e": -0.97, "volume_Å³": 15.1, "moment_μB": 0.0}, "jump_Å": 2.76, "neighbours_left_behind": 5, "other_atoms_that_moved_over_1_Å": ["B 2.4", "B 1.4", "B 1.2"], "band": [[0.0, 0.0], [0.5, 0.61], [0.8, 2.06], [0.6, 0.68], [0.8, 0.67], [1.3, 0.99], [1.1, 0.29], [1.1, 0.16], [1.4, 1.42], [2.2, 1.84], [2.8, 1.52]], "band's_warnings": ["neb_end_point"], "other_bands'_tops_eV": ["2.36", "2.70", "2.47 (to no well)", "2.49 (unfinished)", "3.29 (unfinished)", "3.30 (unfinished)"], "moved_with_spin": false, "rise_in_the_cell's_pressure_from_start_to_top_GPa": 1.51}}, {"cell": 3, "solution_energy_eV": {"r²SCAN": 1.01, "PBEsol": 0.54, "RPBE": 0.95}, "barrier_eV": {"r²SCAN": 1.3, "PBEsol": 1.47, "RPBE": 1.23}, "top_over_the_element_eV": {"r²SCAN": 2.31, "PBEsol": 2.01, "RPBE": 2.18}, "end_over_start_eV": {"r²SCAN": 0.66, "PBEsol": 0.82, "RPBE": 0.65}, "log10_of_the_hop's_rate_per_s": {"100 °C": {"r²SCAN": -4.6, "PBEsol": -7.0, "RPBE": -3.7, "spread": 3.3}, "400 °C": {"r²SCAN": 3.4, "PBEsol": 2.1, "RPBE": 3.9, "spread": 1.8}}, "in_r²SCAN": {"start's_distance_from_the_void_Å": 1.0, "at_the_start": {"neighbours": {"B": {"count": 3, "shortest_Å": 1.92, "mean_Å": 2.05}, "Ta": {"count": 5, "shortest_Å": 2.35, "mean_Å": 2.67}}, "charge_e": -0.71, "volume_Å³": 14.0, "moment_μB": 0.0}, "host_atoms_displaced_over_1_Å_at_the_start": {}, "rise_in_the_cell's_pressure_on_insertion_GPa": 2.05, "estimated_change_at_a_relaxed_volume_eV": {"solution_energy": -0.06, "barrier": -0.09}, "at_the_top": {"neighbours": {"B": {"count": 2, "shortest_Å": 2.0, "mean_Å": 2.04}, "Ta": {"count": 3, "shortest_Å": 2.3, "mean_Å": 2.4}}, "charge_e": -0.85, "volume_Å³": 16.2, "moment_μB": 0.0}, "moving_most_across_the_top": "the guest", "at_the_end": {"neighbours": {"B": {"count": 3, "shortest_Å": 1.94, "mean_Å": 2.1}, "Ta": {"count": 6, "shortest_Å": 2.36, "mean_Å": 2.66}}, "charge_e": -0.91, "volume_Å³": 15.4, "moment_μB": 0.0}, "jump_Å": 2.85, "neighbours_left_behind": 5, "other_atoms_that_moved_over_1_Å": ["B 1.9"], "band": [[0.0, 0.0], [0.0, 0.08], [0.5, 0.86], [0.7, 0.77], [0.7, 0.68], [0.8, 0.29], [1.1, 0.48], [1.4, 0.95], [2.0, 1.25], [2.6, 0.85], [2.9, 0.68]], "other_bands'_tops_eV": ["1.25", "1.39 (unfinished)", "1.49 (unfinished)", "1.59 (unfinished)", "1.85 (unfinished)"], "moved_with_spin": false, "rise_in_the_cell's_pressure_from_start_to_top_GPa": 1.18}}, {"cell": 3, "took_the_site_of_a_host_atom": "B", "solution_energy_eV": {"r²SCAN": 1.16, "PBEsol": 0.52, "RPBE": 0.97}, "barrier_eV": {"r²SCAN": 2.66, "RPBE": 2.58}, "top_over_the_element_eV": {"r²SCAN": 3.82, "PBEsol": 3.34, "RPBE": 3.55}, "end_over_start_eV": {"r²SCAN": 2.06, "PBEsol": 2.29, "RPBE": 2.04}, "log10_of_the_hop's_rate_per_s": {"100 °C": {"r²SCAN": -23.1, "PBEsol": -25.2, "RPBE": -21.9, "spread": 3.3}, "400 °C": {"r²SCAN": -6.8, "PBEsol": -8.0, "RPBE": -6.2, "spread": 1.8}}, "in_r²SCAN": {"start's_distance_from_the_void_Å": 2.8, "at_the_start": {"neighbours": {"B": {"count": 2, "shortest_Å": 1.9, "mean_Å": 2.03}, "Ta": {"count": 6, "shortest_Å": 2.5, "mean_Å": 2.66}}, "charge_e": -0.97, "volume_Å³": 14.6, "moment_μB": 0.0}, "host_atoms_displaced_over_1_Å_at_the_start": {"B": 2}, "rise_in_the_cell's_pressure_on_insertion_GPa": 1.94, "estimated_change_at_a_relaxed_volume_eV": {"solution_energy": -0.06, "barrier": -0.13}, "at_the_top": {"neighbours": {"B": {"count": 3, "shortest_Å": 1.87, "mean_Å": 2.0}, "Ta": {"count": 5, "shortest_Å": 2.47, "mean_Å": 2.71}}, "charge_e": -0.92, "volume_Å³": 15.3, "moment_μB": 0.0, "atoms_near": "B -1.58 0.34 -0.94; B 1.29 -1.21 -0.65; B -0.29 -0.55 2.15; Ta -0.15 2.05 1.36; B -0.77 -2.05 1.45; Ta 2.37 -0.20 1.16; Ta -0.25 -0.93 -2.50; Ta -0.45 2.09 -1.74; B 1.32 0.81 -2.31; Ta -2.53 -1.59 -0.36; B 0.75 0.64 2.92; B -1.71 0.29 2.68; Ta 0.38 -3.40 0.08; Ta -2.96 1.71 0.23; B 2.55 -2.30 -0.26; B 1.51 -2.58 -1.73"}, "moving_most_across_the_top": "the guest", "at_the_end": {"neighbours": {"B": {"count": 4, "shortest_Å": 1.86, "mean_Å": 1.92}, "Ta": {"count": 5, "shortest_Å": 2.67, "mean_Å": 2.75}}, "charge_e": -1.14, "volume_Å³": 14.8, "moment_μB": 0.0}, "jump_Å": 3.0, "neighbours_left_behind": 6, "other_atoms_that_moved_over_1_Å": ["B 2.0"], "band": [[0.0, 0.0], [0.2, 0.24], [0.9, 1.36], [1.2, 1.95], [1.3, 1.85], [1.4, 1.71], [1.4, 1.91], [1.4, 1.57], [1.7, 1.77], [2.4, 2.66], [3.0, 1.96]], "other_bands'_tops_eV": ["4.06 (unfinished)", "4.11 (unfinished)", "4.65 (unfinished)"], "moved_with_spin": false, "rise_in_the_cell's_pressure_from_start_to_top_GPa": 1.58}}], "run_times": ["a search for paths on the learned potential PET-MAD-S 1.6 (121 atoms): 3,743 s on 16 vCPUs (Intel Xeon).", "r²SCAN relaxations and elastic bands in our DFT code, for a guest in a void, 15 runs (121 atoms): 26 to 89 s each on one H100.", "searches for saddles and their ends with a learned potential, and not DFT, 7 runs (121 atoms): 58 to 174 s each on one shared H100.", "searches for lower electronic states, and single points in r²SCAN, PBEsol and RPBE, in our DFT code, 7 runs (120 to 121 atoms): 26 to 71 s each on one H100.", "a search for paths on the learned potential PET-MAD-S 1.6 (121 atoms): 1,560 s on 4 vCPUs (AMD EPYC).", "r²SCAN relaxation of an element's crystal in our DFT code (4 atoms): 27 s on 8 vCPUs (AMD EPYC).", "PBEsol relaxation of an element's crystal in our DFT code (4 atoms): 21 s on 8 vCPUs (AMD EPYC).", "RPBE relaxation of an element's crystal in our DFT code (4 atoms): 36 s on 8 vCPUs (AMD EPYC).", "searches for lower electronic states, and single points in r²SCAN, PBEsol and RPBE, in our DFT code, 3 runs (120 atoms): 27 to 29 s each on one H200."]}